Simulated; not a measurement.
{"formula": "Sr3Mn2ScO9", "space_group": "P-3m1", "property": "Bader charges", "method": {"name": "r²SCAN+U (U = 1.7 eV on Mn), with Bader's analysis of the density", "program": "our DFT code", "known_error": "In our tests on over 100 crystals, our DFT code's and VASP's mean charges of an element differed by 0.01 e in the median, and by about 0.3 e at most, in perchlorates, where our DFT code's match a calculation with all the electrons."}, "notes": ["A Bader charge is not an oxidation state: in a salt it's usually smaller, and in an alloy it also counts how the atoms share the space.", "Our own script averages the atoms' charges, and gives any maximum of the density on a bond between two like atoms of a non-metal or metalloid to those atoms.", "Electrons between the atoms, as in an electride, count as an atom's unless the density has a maximum there.", "The remaining notes are on the crystal's structure and ground state.", "r²SCAN+U can choose the wrong magnetic order, or give one to a crystal that really has none."], "caution": "The crystal's structure or ground state is in some doubt; see the notes after the results.", "values": {"mean_charges_e": {"Sr": 1.63, "Mn": 2.02, "Sc": 2.06, "O": -1.22}, "mean_basin_volumes_Å3": {"Sr": 15.5, "Mn": 6.5, "Sc": 7.8, "O": 12.2}}, "structure": {"cell": {"a": 5.504, "c": 6.763}, "sites": [["Sr", "1a", 0, 0, 0], ["Sr", "2d", "1/3", "2/3", 0.3268], ["Mn", "2d", "1/3", "2/3", 0.8339], ["Sc", "1b", 0, 0, 0.5], ["O", "3e", 0.5, 0, 0], ["O", "6i", 0.1743, 0.8257, 0.6782]], "relaxed_in": "r²SCAN+U (U = 1.7 eV on Mn)", "starting_structure": "a calculated one from the Alexandria database"}, "ground_state": {"method": "r²SCAN+U", "program": "our DFT code", "energy_above_hull_meV_per_atom": 17, "magnetic_order": "ferromagnetic"}, "notes_on_the_results": {"notes": ["The remaining notes are on the crystal's structure and ground state.", "The Mn ions lie on a symmetry axis and, by a rough count from the net moment, may have their d level partly filled. Uniform strains that split it led to no clearly lower state, but no run started from a Jahn–Teller distortion that alternates from ion to ion. So r²SCAN+U could have missed a gap that needs such a distortion, or an order of the orbitals or charges.", "The ground state's Fermi level lies about 0.3 eV below a gap of about 1.5 eV, with 1 hole between them for every 15 atoms.", "The crystal comes out as a metal with its U, which suits insulators: a U favours moments, and an order of charges or orbitals that would open a gap can be missed."]}, "run_times": {"this_property": ["Our DFT code, r²SCAN+U single point with Bader charges (15 atoms, 486 k-points, spin-polarised): 24 s on 16 vCPUs (AMD EPYC)."]}}